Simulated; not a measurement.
{"material": "amorphous Zr₀.₆Si₀.₄O₂ on monolayer WS₂", "family": "amorphous insulators on monolayer channels", "design": {"channel": "WS2", "host": "Zr", "guest": "Si", "share": 0.4, "nitrogen": 0}, "what": "one periodic stack of amorphous Zr₀.₆Si₀.₄O₂ and monolayer WS₂, with two interfaces", "formula": "W12Zr24H8O84S24Si16", "method": "A stack is periodic, with one perfect trigonal prismatic sheet of 12 formula units between the two faces of a film of the insulator. The film was melted and quenched alone by the learned potential PET-MAD, with every mass set to 25 u, and four hydrogens on each face, which extra anions balance (two H₂O in an oxide). Restraints kept it within 21 Å, the anions apart, and each hydrogen on an anion near its face. That potential, with D3's dispersion, laid the sheet on the film and set the stack's height. Then r²SCAN+rVV10 relaxed its atoms for up to about eight steps at Γ, and r²SCAN at one other k-point lined up the sheet and the film's middle by the potentials at their atoms. The insulator's edges are medians over 6 cells of the glass alone, which PET-MAD quenched and r²SCAN relaxed. They are from PBE0 with 1/ε∞ of exact exchange, in one snapshot of PET-MAD's zero-point and 300 K vibrations. The sheet is cut from the 2H crystal, as r²SCAN+rVV10 relaxes that. Its edges are the free sheet's in HSE06, each moved as spin–orbit coupling moves r²SCAN's. The code is our DFT code, but for the crystal, the spin–orbit shifts and the glass's ε∞, which are VASP's.", "check_against_measurements": {"summary": "This method failed its check, against 20 barriers for holes by photoemission on MoS₂ and WS₂ of one or more layers. A change of insulator was 1.31 eV off (root mean square), where 0.5 was allowed and predicting no change gives 1.28. The values were 1.0 eV off, and the worst, one each of TiO₂ and ZnO, 2.5 eV. Three changes of channel on silica were 0.95 eV off, against 0.57. Six conduction edges by internal photoemission were from 0.4 eV too low to 1.4 eV too high. These figures are from before hydrogen was tethered to the anions in the melt. The channel's gap, which the barrier for electrons subtracts, is unchecked, as are the density, the permittivity and the bonds.", "properties": {}}, "caveats": ["The barriers rest on the dipoles of the film's faces, which the potential and the assumed amount of hydrogen set, and the standard errors leave that out. The potential feels no long-range field, and nothing keeps a film unpolarised. So a stack's barriers are for the film's middle, between faces whose own can differ by 2 eV. An insulator that is grown on a sheet may meet it quite differently, and its screening of the sheet's gap isn't included.", "A stack has a gap if r²SCAN gives it over 0.3 eV at its one k-point. The others are averaged in, and the mean is unsound if they are the majority.", "By our own rule, a cell is partly crystallised if its cations' strongest Bragg peak is over half a perfect crystal's. Glassy ones have 0.15 to 0.4 of it, and some lie between.", "The hybrid's gaps of these glasses can miss those of real films by about 2 eV either way. Silica's is 9.9 eV against a measured 8.9 (Afanas'ev and Stesmans, 2000).", "The quick quench leaves defects in some films, such as molecules of water, or silicon with under four anions."], "against_photoemission": "This very pair wasn't compared. In the check's ZrO₂ on monolayer WS₂, the barrier for holes is 0.57 eV below one group's measured value. This design may miss by another amount.", "this_stack": {"electron_barrier_ev": 1.556, "hole_barrier_ev": 3.079, "r2scan_gap_at_one_k_point_ev": 2.487}, "mean_of_all_stacks": {"electron_barrier_ev": 1.64, "hole_barrier_ev": 2.997, "percent_with_a_gap": 100.0}, "partly_crystallised": false, "strongest_bragg_peak_of_the_cations": 0.249, "closest_pair_across_without_hydrogen": {"atoms": "S–O", "angstrom": 2.97}, "hydrogens_on_no_anion": 0, "oxygens_with_two_or_more_hydrogens": 0, "silicons_with_under_four_anions": 0, "quench_ps": 13.8, "structure_from_learned_potential": {"lattice_angstrom": [[10.97, 0.0, 0.0], [-5.485, 9.5, 0.0], [0.0, 0.0, 28.052]], "sites_fractional": [["W", 0.1399, 0.6503, 0.0577], ["S", 0.806, 0.3166, 0.0025], ["S", 0.8074, 0.3171, 0.1138], ["W", 0.3067, 0.983, 0.0578], ["S", 0.9718, 0.649, 0.0022], ["S", 0.9727, 0.6513, 0.1128], ["W", 0.1388, 0.1487, 0.057], ["S", 0.8053, 0.8154, 0.0019], ["S", 0.8066, 0.8172, 0.1133], ["W", 0.3066, 0.484, 0.0574], ["S", 0.9726, 0.1502, 0.0016], ["S", 0.9736, 0.1497, 0.113], ["W", 0.4727, 0.8162, 0.0579], ["S", 0.1394, 0.4833, 0.0021], ["S", 0.1399, 0.4836, 0.1131], ["W", 0.4735, 0.3157, 0.0584], ["S", 0.14, 0.9825, 0.0017], ["S", 0.1389, 0.9829, 0.1131], ["W", 0.6394, 0.6497, 0.0581], ["S", 0.3077, 0.3172, 0.002], ["S", 0.305, 0.3158, 0.112], ["W", 0.8066, 0.9831, 0.0576], ["S", 0.4739, 0.65, 0.0021], ["S", 0.4723, 0.6495, 0.1134], ["W", 0.6401, 0.1498, 0.0583], ["S", 0.3065, 0.8162, 0.0021], ["S", 0.3055, 0.816, 0.1135], ["W", 0.8055, 0.4825, 0.0582], ["S", 0.4742, 0.1501, 0.0024], ["S", 0.4732, 0.1491, 0.1139], ["W", 0.9725, 0.8171, 0.0574], ["S", 0.6384, 0.4815, 0.0035], ["S", 0.6399, 0.484, 0.1142], ["W", 0.973, 0.3162, 0.0578], ["S", 0.6394, 0.9831, 0.0025], ["S", 0.6403, 0.9831, 0.1137], ["Si", 0.4255, 0.1137, 0.7601], ["O", 0.2261, 0.7084, 0.5886], ["O", 0.7629, 0.6179, 0.8198], ["Zr", 0.6309, 0.9432, 0.4224], ["Zr", 0.3624, 0.3734, 0.8019], ["O", 0.9297, 0.3845, 0.406], ["Zr", 0.7109, 0.216, 0.8339], ["Si", 0.0879, 0.0672, 0.557], ["O", 0.0731, 0.62, 0.2095], ["O", 0.4034, 0.4805, 0.3159], ["Zr", 0.4476, 0.479, 0.6836], ["O", 0.0693, 0.4525, 0.7304], ["Zr", 0.3703, 0.731, 0.6375], ["O", 0.8825, 0.1495, 0.3257], ["O", 0.6742, 0.1173, 0.5203], ["O", 0.0253, 0.8642, 0.4641], ["Zr", 0.7659, 0.5537, 0.5626], ["O", 0.8389, 0.153, 0.607], ["O", 0.5984, 0.5645, 0.3888], ["O", 0.6827, 0.1915, 0.2579], ["O", 0.6418, 0.8528, 0.3644], ["O", 0.7602, 0.923, 0.2405], ["O", 0.8488, 0.4853, 0.7079], ["O", 0.0449, 0.9303, 0.5896], ["O", 0.6371, 0.2989, 0.3383], ["O", 0.888, 0.1459, 0.8398], ["O", 0.2006, 0.6795, 0.3827], ["O", 0.5092, 0.5357, 0.7544], ["O", 0.4229, 0.2553, 0.7691], ["O", 0.1616, 0.3784, 0.3885], ["O", 0.0371, 0.2541, 0.6705], ["O", 0.2573, 0.3675, 0.7285], ["O", 0.9849, 0.914, 0.3588], ["O", 0.4708, 0.5951, 0.5249], ["O", 0.3745, 0.3067, 0.6424], ["Si", 0.5486, 0.6731, 0.5739], ["Zr", 0.96, 0.2275, 0.3877], ["O", 0.7174, 0.5927, 0.911], ["O", 0.812, 0.1269, 0.4388], ["Zr", 0.4752, 0.7011, 0.7672], ["O", 0.8113, 0.4664, 0.2734], ["O", 0.5379, 0.1064, 0.7957], ["O", 0.0347, 0.6364, 0.4556], ["O", 0.0885, 0.192, 0.5868], ["Zr", 0.4108, 0.232, 0.5861], ["O", 0.0709, 0.4174, 0.5982], ["O", 0.2096, 0.7638, 0.6756], ["Zr", 0.1997, 0.7851, 0.7468], ["Si", 0.4089, 0.6482, 0.4827], ["O", 0.0251, 0.6321, 0.7761], ["O", 0.2996, 0.006, 0.6273], ["Zr", 0.6888, 0.4409, 0.3951], ["O", 0.6996, 0.6913, 0.58], ["O", 0.0323, 0.3856, 0.4903], ["O", 0.4081, 0.655, 0.6984], ["O", 0.8618, 0.636, 0.3837], ["O", 0.9702, 0.9677, 0.807], ["Si", 0.0922, 0.3175, 0.7223], ["Zr", 0.1459, 0.5298, 0.4297], ["O", 0.5036, 0.4404, 0.8539], ["Zr", 0.7597, 0.7619, 0.3677], ["O", 0.3572, 0.7893, 0.7763], ["Zr", 0.8157, 0.2924, 0.4817], ["Si", 0.666, 0.3189, 0.2796], ["Si", 0.0122, 0.1317, 0.809], ["O", 0.5536, 0.1604, 0.6106], ["O", 0.2753, 0.3729, 0.2176], ["O", 0.2551, 0.6286, 0.4965], ["Zr", 0.4307, 0.1187, 0.3669], ["O", 0.9802, 0.2537, 0.2242], ["O", 0.7561, 0.7221, 0.2983], ["Zr", 0.113, 0.8043, 0.6127], ["O", 0.462, 0.2991, 0.4012], ["O", 0.6955, 0.3575, 0.4546], ["O", 0.8493, 0.3482, 0.7862], ["O", 0.3627, 0.5477, 0.4357], ["Zr", 0.0767, 0.7598, 0.3766], ["O", 0.1691, 0.235, 0.828], ["Zr", 0.4577, 0.4616, 0.2522], ["Si", 0.67, 0.5026, 0.861], ["O", 0.5149, 0.8099, 0.4718], ["Si", 0.0074, 0.2565, 0.6152], ["Si", 0.9714, 0.7107, 0.4884], ["O", 0.2217, 0.9787, 0.3929], ["O", 0.8598, 0.4298, 0.5416], ["O", 0.6506, 0.5323, 0.6706], ["O", 0.3923, 0.0448, 0.3029], ["O", 0.5257, 0.038, 0.4012], ["O", 0.2288, 0.194, 0.3524], ["O", 0.5748, 0.3945, 0.5588], ["O", 0.0709, 0.7477, 0.3077], ["Zr", 0.8271, 0.7838, 0.7797], ["Si", 0.9516, 0.963, 0.462], ["O", 0.9704, 0.0287, 0.5146], ["Zr", 0.0775, 0.5318, 0.543], ["O", 0.3433, 0.5584, 0.8186], ["O", 0.4368, 0.5845, 0.6174], ["O", 0.54, 0.3364, 0.2557], ["Si", 0.942, 0.4759, 0.7517], ["Si", 0.4494, 0.0534, 0.6531], ["O", 0.8736, 0.758, 0.2173], ["O", 0.6992, 0.3715, 0.8631], ["O", 0.2645, 0.9821, 0.7623], ["Si", 0.125, 0.0508, 0.3788], ["O", 0.8043, 0.6321, 0.4962], ["O", 0.7992, 0.875, 0.4381], ["Zr", 0.9539, 0.6548, 0.2527], ["O", 0.2508, 0.1337, 0.54], ["O", 0.6879, 0.1041, 0.8935], ["O", 0.9957, 0.1877, 0.7574], ["O", 0.5018, 0.9384, 0.6499], ["O", 0.8772, 0.74, 0.715], ["Si", 0.7461, 0.7686, 0.2436], ["O", 0.6774, 0.8296, 0.776], ["O", 0.9041, 0.6396, 0.6302], ["O", 0.5473, 0.8228, 0.5808], ["O", 0.4778, 0.1185, 0.7048], ["Zr", 0.8175, 0.1197, 0.2597], ["Zr", 0.3692, 0.413, 0.3813], ["O", 0.0552, 0.0955, 0.4248], ["Si", 0.8161, 0.5989, 0.6821], ["Zr", 0.6499, 0.0464, 0.5833], ["O", 0.5931, 0.6453, 0.224], ["O", 0.0291, 0.7085, 0.5434], ["H", 0.082, 0.2933, 0.2241], ["H", 0.0942, 0.5451, 0.2073], ["H", 0.3779, 0.0585, 0.2702], ["H", 0.2692, 0.3451, 0.1845], ["H", 0.2649, 0.5642, 0.8309], ["H", 0.6361, 0.0881, 0.9226], ["H", 0.854, 0.0959, 0.8698], ["H", 0.8147, 0.6317, 0.9194]]}, "structure_after_r2scan": {"lattice_angstrom": [[10.97, 0.0, 0.0], [-5.485, 9.5, 0.0], [0.0, 0.0, 28.052]], "sites_fractional": [["W", 0.0735, 0.6053, 0.0577], ["S", 0.7398, 0.2725, 0.0017], ["S", 0.7402, 0.2718, 0.1137], ["W", 0.2399, 0.9385, 0.0572], ["S", 0.9067, 0.6047, 0.002], ["S", 0.9063, 0.6053, 0.1134], ["W", 0.0718, 0.1039, 0.0571], ["S", 0.7395, 0.7723, 0.0017], ["S", 0.7397, 0.7721, 0.1134], ["W", 0.24, 0.439, 0.0571], ["S", 0.906, 0.1052, 0.0013], ["S", 0.9062, 0.1048, 0.1135], ["W", 0.4066, 0.7718, 0.0572], ["S", 0.0729, 0.4386, 0.0014], ["S", 0.0737, 0.4384, 0.1133], ["W", 0.4068, 0.2714, 0.0576], ["S", 0.0726, 0.9378, 0.0013], ["S", 0.0731, 0.9383, 0.1133], ["W", 0.573, 0.605, 0.0575], ["S", 0.2399, 0.2713, 0.0014], ["S", 0.2385, 0.2708, 0.1122], ["W", 0.7399, 0.9388, 0.0575], ["S", 0.4071, 0.6053, 0.0012], ["S", 0.4062, 0.6052, 0.1133], ["W", 0.5733, 0.1054, 0.0577], ["S", 0.2397, 0.7716, 0.0013], ["S", 0.2408, 0.7727, 0.1131], ["W", 0.7392, 0.4384, 0.0578], ["S", 0.4071, 0.1055, 0.0015], ["S", 0.4062, 0.1046, 0.1136], ["W", 0.9062, 0.7718, 0.0576], ["S", 0.5721, 0.4373, 0.0019], ["S", 0.5726, 0.4386, 0.114], ["W", 0.9066, 0.2718, 0.0575], ["S", 0.5734, 0.939, 0.0016], ["S", 0.573, 0.9382, 0.1135], ["Si", 0.436, 0.1285, 0.7618], ["O", 0.2414, 0.7259, 0.5897], ["O", 0.7758, 0.636, 0.8237], ["Zr", 0.6576, 0.9569, 0.4225], ["Zr", 0.378, 0.3886, 0.802], ["O", 0.9525, 0.3958, 0.4084], ["Zr", 0.7263, 0.2283, 0.833], ["Si", 0.1012, 0.0775, 0.5574], ["O", 0.0884, 0.628, 0.2056], ["O", 0.4255, 0.4977, 0.3156], ["Zr", 0.464, 0.494, 0.6847], ["O", 0.0739, 0.4475, 0.7238], ["Zr", 0.3853, 0.7436, 0.6374], ["O", 0.8927, 0.1565, 0.3293], ["O", 0.7022, 0.1374, 0.5234], ["O", 0.0439, 0.8581, 0.4568], ["Zr", 0.7822, 0.5676, 0.5648], ["O", 0.8543, 0.1746, 0.6138], ["O", 0.6194, 0.5757, 0.3892], ["O", 0.7097, 0.2086, 0.2574], ["O", 0.6573, 0.8597, 0.3643], ["O", 0.7808, 0.9349, 0.2425], ["O", 0.8606, 0.4925, 0.7068], ["O", 0.062, 0.9554, 0.5966], ["O", 0.6653, 0.3111, 0.3385], ["O", 0.9058, 0.1591, 0.837], ["O", 0.2103, 0.6984, 0.3894], ["O", 0.5284, 0.5568, 0.7555], ["O", 0.4418, 0.276, 0.7664], ["O", 0.1844, 0.3962, 0.3911], ["O", 0.0819, 0.2627, 0.6655], ["O", 0.2765, 0.3838, 0.7301], ["O", 0.0026, 0.9266, 0.356], ["O", 0.4977, 0.6137, 0.5251], ["O", 0.3903, 0.3208, 0.6438], ["Si", 0.5693, 0.6899, 0.5752], ["Zr", 0.9844, 0.24, 0.3893], ["O", 0.7228, 0.5925, 0.9146], ["O", 0.8369, 0.1399, 0.441], ["Zr", 0.4869, 0.7185, 0.7672], ["O", 0.8402, 0.4836, 0.2745], ["O", 0.5463, 0.1213, 0.7984], ["O", 0.0395, 0.6177, 0.4683], ["O", 0.0845, 0.2063, 0.576], ["Zr", 0.4269, 0.244, 0.5881], ["O", 0.0875, 0.4365, 0.5996], ["O", 0.2227, 0.7823, 0.6767], ["Zr", 0.2065, 0.802, 0.7475], ["Si", 0.434, 0.6664, 0.4833], ["O", 0.0431, 0.6308, 0.7748], ["O", 0.3192, 0.0221, 0.6274], ["Zr", 0.7095, 0.4518, 0.3953], ["O", 0.7203, 0.7087, 0.5826], ["O", 0.0551, 0.3968, 0.4938], ["O", 0.4212, 0.6667, 0.6985], ["O", 0.8844, 0.6458, 0.3823], ["O", 0.9819, 0.9752, 0.8069], ["Si", 0.1109, 0.3215, 0.719], ["Zr", 0.1661, 0.5427, 0.433], ["O", 0.5162, 0.4458, 0.8545], ["Zr", 0.7745, 0.7703, 0.3661], ["O", 0.3679, 0.8061, 0.7735], ["Zr", 0.8408, 0.3103, 0.4832], ["Si", 0.6946, 0.3361, 0.28], ["Si", 0.0269, 0.1407, 0.8066], ["O", 0.5735, 0.177, 0.6137], ["O", 0.2995, 0.377, 0.2176], ["O", 0.2804, 0.6452, 0.4983], ["Zr", 0.4594, 0.1291, 0.3649], ["O", 0.0116, 0.2637, 0.23], ["O", 0.7702, 0.7261, 0.2968], ["Zr", 0.1278, 0.823, 0.6147], ["O", 0.479, 0.308, 0.3966], ["O", 0.7141, 0.3674, 0.4546], ["O", 0.8609, 0.3497, 0.783], ["O", 0.3882, 0.568, 0.4359], ["Zr", 0.0939, 0.7787, 0.3704], ["O", 0.184, 0.2451, 0.8256], ["Zr", 0.4808, 0.4752, 0.252], ["Si", 0.6829, 0.5127, 0.8629], ["O", 0.54, 0.8294, 0.4729], ["Si", 0.026, 0.2738, 0.6139], ["Si", 0.9855, 0.7165, 0.49], ["O", 0.245, 0.9989, 0.3863], ["O", 0.8782, 0.4473, 0.5436], ["O", 0.6675, 0.5487, 0.6719], ["O", 0.4242, 0.0547, 0.3011], ["O", 0.5513, 0.0511, 0.4017], ["O", 0.2317, 0.2138, 0.3496], ["O", 0.5917, 0.4085, 0.5617], ["O", 0.0991, 0.7665, 0.3024], ["Zr", 0.8333, 0.7941, 0.7803], ["Si", 0.9743, 0.9624, 0.459], ["O", 0.9885, 0.0124, 0.5132], ["Zr", 0.0969, 0.5531, 0.5433], ["O", 0.3583, 0.5738, 0.8187], ["O", 0.4538, 0.5987, 0.6175], ["O", 0.5683, 0.3549, 0.2573], ["Si", 0.956, 0.4778, 0.7486], ["Si", 0.4659, 0.0655, 0.6548], ["O", 0.8911, 0.7714, 0.2156], ["O", 0.7194, 0.3864, 0.8619], ["O", 0.2739, 0.9996, 0.7657], ["Si", 0.1432, 0.0666, 0.3751], ["O", 0.8191, 0.6462, 0.498], ["O", 0.8206, 0.8823, 0.4356], ["Zr", 0.975, 0.6686, 0.2487], ["O", 0.2657, 0.1447, 0.5424], ["O", 0.7061, 0.1088, 0.8906], ["O", 0.0126, 0.1896, 0.7533], ["O", 0.5167, 0.9498, 0.651], ["O", 0.8973, 0.7502, 0.7177], ["Si", 0.7634, 0.7791, 0.2426], ["O", 0.6896, 0.8485, 0.7755], ["O", 0.92, 0.6554, 0.6316], ["O", 0.565, 0.838, 0.5821], ["O", 0.4885, 0.1235, 0.7072], ["Zr", 0.841, 0.1321, 0.2616], ["Zr", 0.3888, 0.4284, 0.3805], ["O", 0.0772, 0.1011, 0.4246], ["Si", 0.8326, 0.6112, 0.6833], ["Zr", 0.6704, 0.0641, 0.5861], ["O", 0.6102, 0.6584, 0.2223], ["O", 0.0461, 0.7347, 0.5456], ["H", 0.1137, 0.304, 0.2285], ["H", 0.1112, 0.5544, 0.2026], ["H", 0.4214, 0.0635, 0.2673], ["H", 0.2834, 0.3376, 0.1857], ["H", 0.283, 0.5798, 0.8338], ["H", 0.6452, 0.0833, 0.9178], ["H", 0.8679, 0.1082, 0.8667], ["H", 0.8217, 0.6541, 0.9199]]}, "definitions": "The barrier for holes is the channel's valence edge less the insulator's, and that for electrons is the insulator's conduction edge less the channel's. By our own rule, the glass's valence edge passes over one filled level for every 20 anions, which in oxides usually puts it 0.2 to 0.7 eV under the highest, and with nitrogen can put it further. Its conduction edge passes over up to as many empty levels that are spread over fewer than ten atoms.", "run_times": ["r²SCAN and HSE06 on the channel in our DFT code, 2 runs (3 to 12 atoms): 22 to 28 s each on 16 vCPUs (AMD EPYC, Intel Xeon).", "melt, quench and vibrations of the glass with PET-MAD, 6 runs (105 atoms): 1,181 to 1,304 s each on 4 vCPUs (Intel Xeon).", "r²SCAN relaxation of the glass in our DFT code, 6 runs (105 atoms): 92 to 478 s each on 16 vCPUs (AMD EPYC, Intel Xeon).", "levels of the glass in our DFT code, once with HSE06 and twice with dielectric-dependent PBE0, 6 runs (105 atoms): 206 to 408 s each on 16 vCPUs (AMD EPYC, Intel Xeon).", "melt and quench of the film with PET-MAD, 16 runs (132 atoms): 2,262 to 4,418 s each on 4 vCPUs (AMD EPYC).", "relaxation of the sheet on the film with PET-MAD and D3, 16 runs (168 atoms): 488 to 730 s each on 4 vCPUs (AMD EPYC).", "r²SCAN+rVV10 relaxation of the stack in our DFT code, 16 runs (168 atoms): 62 to 149 s each on 16 vCPUs (AMD EPYC)."]}